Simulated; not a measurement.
{"formula": "Ca2PdSi2", "space_group": "P4/mbm", "property": "orbital make-up of the electronic states", "method": {"name": "r²SCAN, with Löwdin's projections of the states", "program": "our DFT code", "known_error": "In our tests on 61 crystals, our DFT code and VASP agreed within 0.05 eV on a centre and 1 point on a share nine times in ten, but another choice of orbitals often changes a share by 10 to 60% of itself, and typically moves a centre by 0.1 eV, or by 0.3 for an early metal's d and 0.7 for a metal's p."}, "notes": ["Our DFT code projects the states on free atoms' orbitals, made orthogonal by Löwdin's method, and our own script averages over energy, so counts and shares are approximate.", "A shell's centre is the mean energy of the middle 80% of its filled states, over all its element's atoms, and its marks are the means around their 10% and 90% points. Its count includes its share of the bonds, so a formally empty shell has one too.", "Energies are from the Fermi level, and states are counted down to −12 eV, or −17 for Si 3p. A shell may have gaps between its marks, so its centre is a mean and needn't be a level. Weight in a distant band can pull a mark far out, and the centre too.", "Densities of states are of both spins, and are converged to about 5%, except beside narrow peaks and in dips. Those at the Fermi level are averaged over about 0.1 eV, so beside a steep edge they take in its tail.", "The rest of the states lies in shells that aren't named, such as most elements' outer s, or in no orbital, as between the atoms. Most metals' empty p shells aren't projected on, so their neighbours' counts and shares take in part of that weight.", "The empty d shell of Ca is projected on for the shares, and not for the counts.", "The d shell of Ca is wide enough to take in part of the neighbours' states, so its weight at the Fermi level can be too high."], "caution": "The crystal's structure or ground state is in some doubt; see the notes after the results.", "structure": {"cell": {"a": 6.611, "c": 4.64}, "sites": [["Ca", "4g", 0.1707, 0.6707, 0], ["Pd", "2b", 0, 0, 0.5], ["Si", "4h", 0.3664, 0.8664, 0.5]], "relaxed_in": "r²SCAN", "starting_structure": "a calculated one from the Alexandria database"}, "values": {"filled_shells": {"Pd 4d": {"electrons_per_atom": 9.4, "centre_eV": -3.53, "lower_mark_eV": -4.7, "upper_mark_eV": -2.4}, "Si 3p": {"electrons_per_atom": 3.5, "centre_eV": -2.54, "lower_mark_eV": -5.4, "upper_mark_eV": -0.8}}, "states_at_the_fermi_level_per_eV_per_atom": 0.22, "mean_states_per_eV_per_atom_in_ranges_from_the_fermi_level": {"−1.5 to 0 eV": 0.41, "−0.3 to 0 eV": 0.19, "0 to 0.3 eV": 0.37, "0 to 1.5 eV": 0.48}, "shares_at_the_fermi_level_percent": {"Ca 3d": 39, "Si 3p": 32, "Pd 4d": 15, "the rest": 13}, "states_at_the_fermi_level_per_eV_per_atom_of_its_element": {"Ca 3d": 0.22, "Pd 4d": 0.17, "Si 3p": 0.18}}, "ground_state": {"method": "r²SCAN", "program": "our DFT code", "energy_above_hull_meV_per_atom": 94, "magnetic_order": "none"}, "notes_on_the_results": {"notes": ["Within 1.5 eV of the Fermi level the density of states, per eV and atom and averaged over about 0.1 eV, is highest (0.66) at +0.35 eV. It stays above half of that from +0.12 to +1.43 eV. Within 1.5 eV of the Fermi level it is lowest (0.19) at −0.15 eV.", "The remaining notes are on the crystal's structure and ground state.", "Another structure of this formula, one from OQMD in space group C2/m, lies 69 meV per atom below the crystal."]}, "run_times": {"this_property": ["Our DFT code, r²SCAN single point with density of states, 2 runs (10 atoms, 288 k-points, 1,400-point k-mesh for the density of states): 25 to 36 s each on 16 vCPUs (Intel Xeon).", "Of these, the runs added for the analysis of the shells (methods run: r²SCAN) used 6.7 vCPU-minutes.", "Of these, the runs added for the analysis of the Fermi level (methods run: r²SCAN) used 9.6 vCPU-minutes.", "A calculation may also rest on runs that weren't added for it."]}}